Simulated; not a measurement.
{"material": "amorphous Si₀.₆Al₀.₄O₀.₇₂N₀.₇₂ on GaN", "family": "amorphous insulators on GaN and silicon carbide", "design": {"channel": "GaN", "host": "Si", "guest": "Al", "share": 0.4, "nitrogen": 0.5}, "what": "band alignment of amorphous Si₀.₆Al₀.₄O₀.₇₂N₀.₇₂ on GaN(0001)", "method": "The line-up is the mean of 10 stacks in r²SCAN, and the insulator's edges are the median of 6 vibrating cells in dielectric-dependent PBE0. All were quenched with the learned potential PET-MAD. The channel's edges are HSE06's, with spin–orbit coupling. The code is our DFT code, but for the channel's lattice and spin–orbit shift and the permittivity, which are VASP's. The interfaces are abrupt, with no interlayer. A stack has a gap if r²SCAN gives it over 0.3 eV at its one k-point. The others are averaged in, and the barriers are unsound if they are the majority. The optical permittivity is from r²SCAN in VASP.", "check_against_measurements": {"summary": "Barriers for holes were compared with 18 photoemission values from three groups, mostly of simple oxides on GaN. A change of insulator within one group's values was 0.63 eV off, against 1.03 eV for predicting no change, but among the metal oxides alone it was hardly better than predicting no change. Barriers for electrons failed the same check (1.6 eV off, no better than no change), and oxynitrides, the interface's own dipole and the other properties are unchecked.", "properties": {"barrier for holes": {"bar": "missed, with an error in a change of 0.63 eV, where 0.5 was allowed and predicting no change gives 1.03", "least_change_taken_as_resolved": "0.65 eV"}}, "failed": {"barrier for electrons": "an error in a change of 1.63 eV, against a bar of 0.50 and 1.60 for predicting no change"}}, "known_limit": "Against 12 measured cases on GaN and SiC, ten of this method's conduction edges were within about 0.8 eV, as often high as low. MgO's was about 3 eV too low, and that of an oxide of Al and Ti 1.5 eV too high. So a change in the barrier for electrons between insulators was no better than predicting none.", "caveats": ["By our own rule, a cell is partly crystallised if its cations' strongest Bragg peak is over half a perfect crystal's. Glassy ones have 0.15 to 0.4 of it, and some lie between.", "The hybrid's gaps of these glasses can miss those of real films by about 2 eV either way. Silica's is 9.9 eV against a measured 8.9 (Afanas'ev and Stesmans, 2000), and MgO's barriers on GaN are 2.3 eV for holes and 0.1 for electrons, against a measured 1.2 and 2.8 (Supardan and colleagues, 2019)."], "against_photoemission": "This very pair wasn't compared. In the check's SiO₂ on GaN, the barrier for holes is within 0.1 eV of the median of 2 series of measurements (whose values span 1.2 eV). In the check's Si₃N₄ on GaN, the barrier for holes is 0.53 eV above one group's measured value. Nitrogen moves the valence edge, and this design may miss by another amount.", "percent_of_stacks_with_a_gap": 70.0, "channel_gap_ev": 3.154, "values": {"electron_barrier_ev": 2.841, "hole_barrier_ev": -0.159, "insulator_gap_ev": 5.836, "density_g_cm3": 2.559, "optical_permittivity": 2.982}, "standard_errors_of_sampling": {"electron_barrier_ev": 0.202, "hole_barrier_ev": 0.148, "insulator_gap_ev": 0.149, "density_g_cm3": 0.027, "optical_permittivity": 0.025}, "partly_crystallised_but_counted_with_the_rest": {"stacks": "0 of 10", "cells_of_the_glass": "0 of 6"}, "definitions": "The barrier for holes is the channel's valence edge less the insulator's, and that for electrons is the insulator's conduction edge less the channel's. By our own rule, the glass's valence edge passes over one filled level for every 20 anions, which in oxides usually puts it 0.2 to 0.7 eV under the highest, and with nitrogen can put it further. Its conduction edge passes over up to as many empty levels that are spread over fewer than ten atoms.", "run_times": ["r²SCAN and HSE06 on the channel's crystal in our DFT code (4 atoms): 11 s on 16 vCPUs (Intel Xeon).", "melt, quench and vibrations of the glass with PET-MAD, 6 runs (122 atoms): 2,355 to 3,455 s each on 4 vCPUs (AMD EPYC).", "r²SCAN relaxation of the glass in our DFT code, 6 runs (122 atoms): 114 to 512 s each on 16 vCPUs (AMD EPYC, Intel Xeon).", "levels of the glass in our DFT code, once with HSE06 and twice with dielectric-dependent PBE0, 6 runs (122 atoms): 150 to 488 s each on 16 vCPUs (AMD EPYC, Intel Xeon).", "melt and quench of the insulator on the channel with PET-MAD, 10 runs (312 atoms): 882 to 1,394 s each on 16 vCPUs (AMD EPYC, Intel Xeon).", "r²SCAN relaxation of the stack in our DFT code, 10 runs (402 atoms): 335 to 996 s each on 16 vCPUs (AMD EPYC, Intel Xeon)."]}